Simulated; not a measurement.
{"formula": "Mo2TeSe3", "space_group": "P-6m2", "property": "lattice thermal conductivity", "of": {"temperature_K": 600}, "method": {"name": "the phonons' Boltzmann equation with three-phonon, four-phonon and isotope scattering, and wave-like tunnelling between branches, on forces from r²SCAN+rVV10", "program": "The DFT code, phono3py 4.13 and FourPhonon 1.3, with our own scripts for the force constants", "known_error": "In our test of r²SCAN+rVV10 near 300 K on 14 crystals of layers or chains, and none of molecules, it was typically a factor of 1.4 from the measured value, and mostly too high."}, "notes": ["Te and Se are ordered here on sites with like surroundings, over which a real sample may mix them at random. The conductivity is the ordered model's. Scattering by disorder is left out, so the disordered alloy's may be several times lower, above all where it mixes unlike masses.", "The conductivity is a mean over directions, for the perfect lattice as it is at 0 K, whether or not that survives to this temperature.", "The force constants were fitted to the forces in 90 randomly displaced supercells, with Born charges found by perturbation theory with r²SCAN.", "Across weak bonds the value is the least sure: in three layered crystals, other random supercells moved it by 11 to 24%, and the ratio of the best direction to the worst by up to 37%.", "The strongest bonds set the cubic forces' share, which says little of a loosely held atom.", "The carriers' medians are weighted by the heat that each mode carries, and that of the free path needn't be the product of the other two. These medians follow whichever modes still carry the heat, so more scattering can raise them.", "The carriers' speed along a direction is only its part that way, and the figures that name no direction are of the mean.", "Branches are counted from the lowest at each wavevector.", "The phonons' mesh has 675 wavevectors, and a listed mode's share of the heat is that of all its equivalent wavevectors together. The modes nearest Γ also stand for the longer waves that the mesh misses, so their shares, and those of the lowest frequencies, depend on the mesh.", "Tunnelling between branches is in the conductivity, and is left out of the shares of the heat and of the medians.", "The grains' walls are taken to scatter every phonon. The values by axis within one grain include tunnelling.", "An element's sites are numbered in the order in which the structure lists them.", "Wavevectors q are in the reciprocal axes of the conventional cell.", "The values leave out spin–orbit coupling.", "The remaining notes are on the crystal's structure and ground state.", "Without spin–orbit coupling, a narrow gap in r²SCAN+rVV10 of a compound of Sb, Te, Hg or Tl can be too wide as well as too narrow."], "caution": "Some of these results are doubtful; see the notes after them.", "values": {"conductivity_W_per_m_K": 13, "conductivity_by_axis_W_per_m_K": {"a": 19, "b": 19, "c": 0.61}, "isotopically_pure_conductivity_W_per_m_K": 14, "conductivity_in_100_nm_grains_W_per_m_K": 7.9, "conductivity_by_axis_within_one_100_nm_grain_W_per_m_K": {"a": 12, "b": 12, "c": 0.3}, "frequency_below_which_heat_is_carried_in_100_nm_grains_cm-1": {"50%": 78, "90%": 131}, "percent_of_heat_by_the_lowest_three_branches_in_100_nm_grains": 23, "lattice_thermal_diffusivity_mm2_per_s": 7.0, "isochoric_heat_capacity_MJ_per_m3_K": 1.86, "heat_carriers": {"median_free_path_nm": 53, "median_speed_km_per_s": 2.7, "median_lifetime_ps": 14, "percent_of_heat_capacity_that_carries_half_the_heat": 3.1}, "heat_carriers_along_the_best_direction": {"median_speed_km_per_s": 2.2, "median_lifetime_ps": 14, "percent_of_heat_capacity_that_carries_half_the_heat": 2.1}, "heat_carriers_along_the_worst_direction": {"median_speed_km_per_s": 1.4, "median_lifetime_ps": 66, "percent_of_heat_capacity_that_carries_half_the_heat": 0.08}, "frequency_below_which_heat_is_carried_cm-1": {"50%": 65, "90%": 120}, "percent_of_heat_by_frequency_cm-1": {"0 to 40": 23, "40 to 60": 22, "60 to 80": 20, "80 to 100": 13, "100 to 120": 12, "120 to 140": 6, "over 140": 5}, "percent_of_heat_by_branch": {"1": 7, "2": 8, "3": 8, "4": 8, "5": 6, "6": 7, "7 to 36": 56}, "modes_that_carry_the_most_heat": [{"branch": 8, "at": "q = (1/15, 0, 1/3)", "equivalent_wavevectors": 12, "frequency_cm-1": 38, "speed_km_per_s": 4.3, "lifetime_ps": 59, "percent_of_heat": 4.5}, {"branch": 8, "at": "q = (1/15, 0, 0)", "equivalent_wavevectors": 6, "frequency_cm-1": 38, "speed_km_per_s": 4.7, "lifetime_ps": 69, "percent_of_heat": 3.6}, {"branch": 9, "at": "q = (1/15, 0, 1/3)", "equivalent_wavevectors": 12, "frequency_cm-1": 40, "speed_km_per_s": 3.7, "lifetime_ps": 48, "percent_of_heat": 2.0}, {"branch": 3, "at": "q = (1/15, 0, 1/3)", "equivalent_wavevectors": 12, "frequency_cm-1": 24, "speed_km_per_s": 2.8, "lifetime_ps": 56, "percent_of_heat": 1.7}, {"branch": 12, "at": "q = (1/15, 0, 1/3)", "equivalent_wavevectors": 12, "frequency_cm-1": 45, "speed_km_per_s": 3.8, "lifetime_ps": 36, "percent_of_heat": 1.7}, {"branch": 11, "at": "q = (1/15, 0, 1/3)", "equivalent_wavevectors": 12, "frequency_cm-1": 44, "speed_km_per_s": 3.7, "lifetime_ps": 33, "percent_of_heat": 1.5}, {"branch": 4, "at": "q = (1/15, 0, 1/3)", "equivalent_wavevectors": 12, "frequency_cm-1": 27, "speed_km_per_s": 2.7, "lifetime_ps": 71, "percent_of_heat": 1.4}, {"branch": 2, "at": "q = (1/15, 0, 0)", "equivalent_wavevectors": 6, "frequency_cm-1": 23, "speed_km_per_s": 2.9, "lifetime_ps": 63, "percent_of_heat": 1.2}], "heat_capacity_weighted_anharmonic_linewidth_percent_of_frequency": 0.78, "cubic_forces_at_classical_thermal_displacements_percent_of_harmonic": 17, "four_phonon_percent_of_heat_carrying_phonons_scattering": 4, "tunnelling_percent_of_conductivity": 1}, "structure": {"cell": {"a": 3.361, "c": 26.754}, "sites": [["Mo", "1a", 0, 0, 0], ["Mo", "1b", 0, 0, 0.5], ["Mo", "2h", "1/3", "2/3", 0.2428], ["Te", "2h", "1/3", "2/3", 0.4303], ["Se", "2g", 0, 0, 0.1815], ["Se", "2g", 0, 0, 0.3041], ["Se", "2h", "1/3", "2/3", 0.0613]], "relaxed_in": "r²SCAN+rVV10", "starting_structure": "a calculated one from the Alexandria database"}, "ground_state": {"method": "r²SCAN+rVV10", "program": "dft", "energy_above_hull_meV_per_atom": 23, "magnetic_order": "none"}, "notes_on_the_results": {"notes": ["The conductivity would be 5% higher without four-phonon scattering, and 13% lower in the relaxation-time approximation.", "Our own correction for the longest sound waves, which phono3py's mesh samples poorly, gives 6% of the conductivity.", "By the fitted force constants, the lowest optical mode at Γ is 16 cm⁻¹, moving the atoms mostly perpendicular to c, with 35% of its kinetic energy on Te, 33% on Mo (19% on Mo1 and 13% on Mo2) and 32% on Se (32% on Se3); and the lowest mode of the waves that double the cell, at A, is 8 cm⁻¹, moving the atoms mostly perpendicular to c, with 42% of its kinetic energy on Te, 32% on Mo (16% on Mo3 and 16% on Mo2) and 26% on Se (13% on Se2 and 13% on Se1). Under 40 cm⁻¹ the fit can be off by tens of cm⁻¹, and can hide a weak instability. A mode can be low because its atoms are heavy, so these shares needn't show which atom is held most loosely.", "In its harmonic spectrum, by frozen waves, a mode at Γ or on the zone's boundary is too soft, beside the calculation's noise, to be sure of its frequency or that it's real."]}, "run_times": {"this_property": ["Drawing of randomly displaced supercells: 1 s on 4 vCPUs (AMD EPYC).", "r²SCAN+rVV10 single point, 94 runs: from 7 s (36 atoms, 9 k-points) to 78 s (60 atoms, 10 k-points) on 16 vCPUs, summing to 38 min.", "r²SCAN DFPT permittivity and Born charges with their ground state (12 atoms, 242 k-points, further k-points of its own for the field's response): 73 s on 16 vCPUs (Intel Xeon).", "phono3py and FourPhonon, phonon Boltzmann transport with three-phonon scattering and randomly sampled four-phonon processes, after a fit of force constants to given forces (12 atoms, 675 three-phonon q-points): 3.6 min on 16 vCPUs (Intel Xeon).", "Together these used 11 vCPU-hours."]}}